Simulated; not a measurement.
{"formula": "Li3Mn2US6", "space_group": "C2/m", "property": "effective masses", "method": {"name": "r²SCAN without spin–orbit coupling or phonons, as the bare bands' conductivity masses, averaged over each edge's carriers at 300 K", "program": "The DFT code and BoltzTraP2 26.3.1"}, "notes": ["A carrier's mass is the harmonic mean over directions.", "The distance to the next band is the least at one k-point, among the states within 0.1 eV of the edge.", "The moments are held in their order, which a real crystal may have lost at 300 K. Another order, even of nearly the same energy, can halve or double a heavy mass.", "Values are capped at 50 mₑ. A heavier mass is only rough, and the interpolation's noise can make it far too light.", "In reality an actinide's 5f bands are much changed by spin–orbit coupling and by correlation, which are left out, so the figures for any edge that is made of them are only a rough guide.", "The remaining notes are on the crystal's structure and ground state.", "A partly filled 5f shell has several states in r²SCAN, and a calculation can end in one that is up to 0.1 eV per atom above the lowest, with another gap and another ranking of the magnetic orders.", "The ground state's moments on uranium are the spins alone, without the orbital moments that spin–orbit coupling brings. The real moments on uranium, and their order, may be quite different, or they may vanish.", "r²SCAN puts the filled 5f levels of uranium too high and the empty ones too low, so the real gap may be much wider than r²SCAN's.", "With spin–orbit coupling a gap in r²SCAN is usually too narrow, so it needn't be nearer the real one than the gap without.", "r²SCAN can choose the wrong magnetic order, or give one to a crystal that really has none."], "caution": "Some of these results are doubtful; see the notes after them.", "values": {"electron_mass_mₑ": 14, "electron_masses_by_direction_mₑ": {"along b": 9.2, "along a": 9.8, "normal to the ab plane": "over 50"}, "electron_density_of_states_mass_mₑ": 20, "effective_density_of_conduction_states_at_300_K_per_cm3": 2.3e+21, "distance_to_the_next_conduction_band_of_its_spin_eV": 0.0, "hole_mass_mₑ": 1.4, "hole_masses_by_direction_mₑ": {"at 18° from c": 0.95, "along b": 1.6, "at 18° from the normal to the bc plane": 2.0}, "hole_density_of_states_mass_mₑ": 2.0, "effective_density_of_valence_states_at_300_K_per_cm3": 7.1e+19, "distance_to_the_next_valence_band_of_its_spin_eV": 0.13}, "structure": {"cell": {"a": 6.407, "b": 11.097, "c": 6.486, "beta": 109.18}, "sites": [["Li", "2a", 0, 0, 0], ["Li", "4g", 0, 0.3336, 0], ["Mn", "4h", 0, 0.1669, 0.5], ["U", "2d", 0, 0.5, 0.5], ["S", "4i", 0.2438, 0, 0.7417], ["S", "8j", 0.2489, 0.3317, 0.7431]], "relaxed_in": "r²SCAN", "starting_structure": "a calculated one from the Alexandria database"}, "ground_state": {"method": "r²SCAN", "program": "dft", "energy_above_hull_meV_per_atom": 0, "magnetic_order": "antiferromagnetic", "kind_of_order_is_decided_in_this_method": false}, "notes_on_the_results": {"notes": ["Electrons: 9.22 mₑ along b, 9.78 along a and 130 normal to the ab plane, with a harmonic mean of 13.7. Their density-of-states mass, with all bands and valleys, is 20.4 mₑ. At the edge's own wavevector, the next band of its spin lies 0.05 eV higher. Among the states within 0.1 eV of the edge, that vertical distance falls to zero.", "The gap of these bands, 1.14 eV, is well under HSE06's, 2.05, so their edges may be other states than the real ones, or have other shapes.", "The magnetic cell is twice as large as the crystal's primitive cell. That folds the bands, so the next band can be the same one, brought from another wavevector.", "The remaining notes are on the crystal's structure and ground state.", "The magnetic order is undecided, since the lowest states are too close to rank with confidence.", "The gap depends on the order: in r²SCAN and on the same k-points, another state, with a net moment of 1.0 μB per formula unit, has a gap that is 0.13 eV narrower."], "on_the_method": {"known_error": "We have no test on magnets or on bands as narrow as its electrons', whose masses depend strongly on the functional, and whose real carriers often hop as small polarons."}}, "run_times": {"this_property": ["r²SCAN single point with band energies, 6 runs (24 atoms, 96 k-points, spin-polarised): from 28 s (bands at 1 k-point) to 3.0 min (bands at 320 k-points) on 16 vCPUs, summing to 10 min.", "BoltzTraP2, band interpolation and Boltzmann transport (24 atoms, 28 bands, 559 irreducible k-points): 9 s on 4 vCPUs (AMD EPYC).", "Together these used 2.8 vCPU-hours."]}}